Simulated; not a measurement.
{"formula": "AgInAl4Te8", "space_group": "C2", "property": "band gap under pressure", "method": {"name": "r²SCAN+rVV10, from cells of slightly less and more volume with the shape and atoms relaxed, at 0 K", "program": "dft", "known_error": "In our tests of r²SCAN on nine mostly stiff crystals without moments, the gap's dE/d ln V was on average 1.0 eV from the measured one and its dE/dP 7 meV per GPa, though a soft crystal's error per GPa can be many times that."}, "notes": ["The slopes leave out spin–orbit coupling, which can change them.", "The remaining notes are on the crystal's structure and ground state.", "r²SCAN+rVV10 puts Cu's and Ag's filled d levels too high, so such a compound's gap is typically 0.6 to 1.1 eV too narrow, and can close.", "With spin–orbit coupling a gap in r²SCAN+rVV10 is usually too narrow, so it needn't be nearer the real one than the gap without."], "values": {"gap_slope_with_pressure_meV_per_GPa": null, "gap_slope_with_log_volume_eV": null, "least_direct_gap_slope_with_log_volume_eV": -1.13, "hydrostatic_bulk_modulus_GPa": 33.4}, "structure": {"cell": {"a": 8.695, "b": 11.82, "c": 8.694, "beta": 90.23}, "sites": [["Ag", "2a", 0, 0, 0], ["In", "2b", 0, 0.5066, 0.5], ["Al", "2a", 0, 0.5156, 0], ["Al", "2b", 0, 0.9905, 0.5], ["Al", "4c", 0.2397, 0.7537, 0.2458], ["Te", "4c", 0.007, 0.3678, 0.2355], ["Te", "4c", 0.0167, 0.8642, 0.7416], ["Te", "4c", 0.2315, 0.1399, 0.4889], ["Te", "4c", 0.2447, 0.6399, 0.9903]], "relaxed_in": "r²SCAN+rVV10", "starting_structure": "a calculated one from the Materials Project"}, "ground_state": {"method": "r²SCAN+rVV10", "program": "dft", "energy_above_hull_meV_per_atom": 0, "band_gap_eV": 0.82, "band_gap_with_spin_orbit_eV": 0.67, "magnetic_order": "none"}, "notes_on_the_results": {"notes": ["With 2% less and more volume (steps of 0.02 in ln V), and the shape and atoms relaxed, the pressure changes by +0.70 and −0.63 GPa, which is a bulk modulus of 33.4 GPa. Each 1% of volume changes a by 0.37%, b by 0.27% and c by 0.37%, and the angles too.", "The r²SCAN+rVV10 gap changes by −22 meV when squeezed and by −11 meV when stretched. Those make no single slope, as the bottom of the conduction bands moves to another k-point when stretched. The squeezed side alone gives a dE/d ln V of 1.09 eV and the stretched side −0.54, and neither counts as a result.", "The least direct gap changes by +21 meV when squeezed and by −24 meV when stretched, so its dE/d ln V is −1.13 eV and its dE/dP is 33.8 meV per GPa."]}, "run_times": {"this_property": ["r²SCAN+rVV10 relaxation in a fixed cell, 9 runs (14 atoms, 96 k-points): from 17 s (1 step) to 49 s (4 steps) on 16 vCPUs (AMD EPYC), summing to 5.4 min.", "r²SCAN+rVV10 single point with band energies, 3 runs (14 atoms, 63 k-points): from 15 s (bands at 32 k-points) to 20 s (bands at 50 k-points) on 16 vCPUs (AMD EPYC), summing to 53 s.", "Together these used 1.7 vCPU-hours."]}}